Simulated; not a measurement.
{"material": "amorphous Ti₀.₉Nb₀.₁O₂.₀₅ on GaN", "family": "amorphous insulators on GaN and silicon carbide", "design": {"channel": "GaN", "host": "Ti", "guest": "Nb", "share": 0.1, "nitrogen": 0}, "what": "one periodic stack of amorphous Ti₀.₉Nb₀.₁O₂.₀₅ and GaN(0001), with two interfaces", "formula": "Ga120Nb4Ti32H18N120O83", "method": "Quenched from the melt with the learned potential PET-MAD, and partly relaxed in r²SCAN with the channel's inner planes held. The barriers use this stack's line-up, HSE06 edges for the channel, and dielectric-dependent PBE0 edges for the vibrating glass. The channel is two mirrored halves, whose backs are capped with hydrogen and face each other across a gap.", "check_against_measurements": {"summary": "Barriers for holes were compared with 18 photoemission values from three groups, mostly of simple oxides on GaN. A change of insulator within one group's values was 0.63 eV off, against 1.03 eV for predicting no change, but among the metal oxides alone it was hardly better than predicting no change. Barriers for electrons failed the same check (1.6 eV off, no better than no change), and oxynitrides, the interface's own dipole and the other properties are unchecked.", "properties": {"barrier for holes": {"bar": "missed, with an error in a change of 0.63 eV, where 0.5 was allowed and predicting no change gives 1.03", "least_change_taken_as_resolved": "0.65 eV"}}, "failed": {"barrier for electrons": "an error in a change of 1.63 eV, against a bar of 0.50 and 1.60 for predicting no change"}}, "known_limit": "Against 12 measured cases on GaN and SiC, ten of this method's conduction edges were within about 0.8 eV, as often high as low. MgO's was about 3 eV too low, and that of an oxide of Al and Ti 1.5 eV too high. So a change in the barrier for electrons between insulators was no better than predicting none.", "caveats": ["By our own rule, a cell is partly crystallised if its cations' strongest Bragg peak is over half a perfect crystal's. Glassy ones have 0.15 to 0.4 of it, and some lie between.", "The hybrid's gaps of these glasses can miss those of real films by about 2 eV either way. Silica's is 9.9 eV against a measured 8.9 (Afanas'ev and Stesmans, 2000), and MgO's barriers on GaN are 2.3 eV for holes and 0.1 for electrons, against a measured 1.2 and 2.8 (Supardan and colleagues, 2019)."], "against_photoemission": "This very pair wasn't compared. In the check's TiO₂ on GaN, the insulator's conduction edge over the channel's valence edge is 0.53 eV above one group's measured value, and the barrier for holes is 0.34 eV above one group's measured value. This design may miss by another amount.", "quench_ps": 13.8, "partly_crystallised": false, "strongest_bragg_peak_of_the_cations": 0.209, "barriers_ev": {"electrons": 0.516, "holes": 0.984}, "r2scan_gap_at_one_k_point_ev": 2.358, "largest_force_left_ev_angstrom": 0.365, "structure_from_learned_potential": {"lattice_angstrom": [[9.567, 5.524, 0.0], [-9.567, 5.524, 0.0], [0.0, 0.0, 46.379]], "sites_fractional": [["Ga", 0.0022, 0.5032, 0.6041], ["Ga", 0.1662, 0.8321, 0.6047], ["Ga", 0.0043, 0.0042, 0.6044], ["Ga", 0.1715, 0.3369, 0.6029], ["Ga", 0.3362, 0.6683, 0.6039], ["Ga", 0.3339, 0.1658, 0.6045], ["Ga", 0.4998, 0.5029, 0.6069], ["Ga", 0.6665, 0.8361, 0.6042], ["Ga", 0.4992, 0.0007, 0.6041], ["Ga", 0.6723, 0.3384, 0.6051], ["Ga", 0.8355, 0.6673, 0.6049], ["Ga", 0.8363, 0.1673, 0.6072], ["N", 0.1696, 0.6681, 0.5905], ["N", 0.3328, 0.9987, 0.5902], ["N", 0.1709, 0.1697, 0.59], ["N", 0.3366, 0.5032, 0.5904], ["N", 0.4996, 0.8351, 0.59], ["N", 0.5026, 0.3365, 0.5927], ["N", 0.6676, 0.6682, 0.5922], ["N", 0.8352, 0.0025, 0.5915], ["N", 0.6698, 0.1676, 0.5926], ["N", 0.8365, 0.503, 0.5897], ["N", 0.0013, 0.8357, 0.5915], ["N", 0.9997, 0.3333, 0.5917], ["Ga", 0.1672, 0.667, 0.5488], ["Ga", 0.3331, 0.9995, 0.5487], ["Ga", 0.1674, 0.1668, 0.5486], ["Ga", 0.3343, 0.5007, 0.5487], ["Ga", 0.4996, 0.8335, 0.5485], ["Ga", 0.5004, 0.3342, 0.5498], ["Ga", 0.6666, 0.6665, 0.5496], ["Ga", 0.8336, 0.0008, 0.5493], ["Ga", 0.6676, 0.1668, 0.5497], ["Ga", 0.8338, 0.5005, 0.5486], ["Ga", 0.0002, 0.8335, 0.5492], ["Ga", 0.9993, 0.333, 0.5493], ["N", 0.0, 0.5, 0.5352], ["N", 0.1667, 0.8333, 0.5352], ["N", 0.0, 0.0, 0.5352], ["N", 0.1667, 0.3333, 0.5352], ["N", 0.3333, 0.6667, 0.5352], ["N", 0.3333, 0.1667, 0.5352], ["N", 0.5, 0.5, 0.5352], ["N", 0.6667, 0.8333, 0.5352], ["N", 0.5, 0.0, 0.5352], ["N", 0.6667, 0.3333, 0.5352], ["N", 0.8333, 0.6667, 0.5352], ["N", 0.8333, 0.1667, 0.5352], ["Ga", 0.0, 0.5, 0.493], ["Ga", 0.1667, 0.8333, 0.493], ["Ga", 0.0, 0.0, 0.493], ["Ga", 0.1667, 0.3333, 0.493], ["Ga", 0.3333, 0.6667, 0.493], ["Ga", 0.3333, 0.1667, 0.493], ["Ga", 0.5, 0.5, 0.493], ["Ga", 0.6667, 0.8333, 0.493], ["Ga", 0.5, 0.0, 0.493], ["Ga", 0.6667, 0.3333, 0.493], ["Ga", 0.8333, 0.6667, 0.493], ["Ga", 0.8333, 0.1667, 0.493], ["N", 0.1667, 0.6667, 0.4792], ["N", 0.3333, 1.0, 0.4792], ["N", 0.1667, 0.1667, 0.4792], ["N", 0.3333, 0.5, 0.4792], ["N", 0.5, 0.8333, 0.4792], ["N", 0.5, 0.3333, 0.4792], ["N", 0.6667, 0.6667, 0.4792], ["N", 0.8333, 1.0, 0.4792], ["N", 0.6667, 0.1667, 0.4792], ["N", 0.8333, 0.5, 0.4792], ["N", 0.0, 0.8333, 0.4792], ["N", 1.0, 0.3333, 0.4792], ["Ga", 0.1667, 0.6667, 0.437], ["Ga", 0.3333, 1.0, 0.437], ["Ga", 0.1667, 0.1667, 0.437], ["Ga", 0.3333, 0.5, 0.437], ["Ga", 0.5, 0.8333, 0.437], ["Ga", 0.5, 0.3333, 0.437], ["Ga", 0.6667, 0.6667, 0.437], ["Ga", 0.8333, 1.0, 0.437], ["Ga", 0.6667, 0.1667, 0.437], ["Ga", 0.8333, 0.5, 0.437], ["Ga", 0.0, 0.8333, 0.437], ["Ga", 1.0, 0.3333, 0.437], ["N", 0.0, 0.5, 0.4232], ["N", 0.1667, 0.8333, 0.4232], ["N", 0.0, 0.0, 0.4232], ["N", 0.1667, 0.3333, 0.4232], ["N", 0.3333, 0.6667, 0.4232], ["N", 0.3333, 0.1667, 0.4232], ["N", 0.5, 0.5, 0.4232], ["N", 0.6667, 0.8333, 0.4232], ["N", 0.5, 0.0, 0.4232], ["N", 0.6667, 0.3333, 0.4232], ["N", 0.8333, 0.6667, 0.4232], ["N", 0.8333, 0.1667, 0.4232], ["Ga", 0.0, 0.5, 0.381], ["Ga", 0.1667, 0.8333, 0.381], ["Ga", 0.0, 0.0, 0.381], ["Ga", 0.1667, 0.3333, 0.381], ["Ga", 0.3333, 0.6667, 0.381], ["Ga", 0.3333, 0.1667, 0.381], ["Ga", 0.5, 0.5, 0.381], ["Ga", 0.6667, 0.8333, 0.381], ["Ga", 0.5, 0.0, 0.381], ["Ga", 0.6667, 0.3333, 0.381], ["Ga", 0.8333, 0.6667, 0.381], ["Ga", 0.8333, 0.1667, 0.381], ["N", 0.1667, 0.6667, 0.3672], ["N", 0.3333, 1.0, 0.3672], ["N", 0.1667, 0.1667, 0.3672], ["N", 0.3333, 0.5, 0.3672], ["N", 0.5, 0.8333, 0.3672], ["N", 0.5, 0.3333, 0.3672], ["N", 0.6667, 0.6667, 0.3672], ["N", 0.8333, 1.0, 0.3672], ["N", 0.6667, 0.1667, 0.3672], ["N", 0.8333, 0.5, 0.3672], ["N", 0.0, 0.8333, 0.3672], ["N", 1.0, 0.3333, 0.3672], ["H", 0.3333, 1.0, 0.3452], ["H", 0.1667, 0.1667, 0.3452], ["H", 0.3333, 0.5, 0.3452], ["H", 0.5, 0.8333, 0.3452], ["H", 0.6667, 0.6667, 0.3452], ["H", 0.6667, 0.1667, 0.3452], ["H", 0.8333, 0.5, 0.3452], ["H", 0.0, 0.8333, 0.3452], ["H", 1.0, 0.3333, 0.3452], ["Ga", 0.9953, 0.4953, 0.9994], ["Ga", 0.1559, 0.8237, 0.0009], ["Ga", 0.0002, 0.0039, 0.002], ["Ga", 0.1672, 0.3375, 0.0002], ["Ga", 0.3298, 0.6665, 0.9974], ["Ga", 0.3294, 0.1646, 0.0027], ["Ga", 0.4979, 0.4982, 0.0], ["Ga", 0.6679, 0.8342, 0.9998], ["Ga", 0.4935, 0.998, 0.9971], ["Ga", 0.6651, 0.3316, 0.0009], ["Ga", 0.828, 0.6646, 0.9995], ["Ga", 0.8283, 0.1639, 0.0021], ["N", 0.1619, 0.6601, 0.0138], ["N", 0.3255, 0.9933, 0.0135], ["N", 0.1662, 0.1713, 0.015], ["N", 0.3353, 0.505, 0.0135], ["N", 0.4992, 0.8338, 0.0119], ["N", 0.4985, 0.3316, 0.0148], ["N", 0.6637, 0.6664, 0.0134], ["N", 0.8315, 0.9995, 0.015], ["N", 0.6591, 0.1614, 0.0137], ["N", 0.8306, 0.4991, 0.014], ["N", 0.9948, 0.8328, 0.0138], ["N", 0.9962, 0.331, 0.014], ["Ga", 0.1665, 0.6652, 0.0557], ["Ga", 0.3329, 0.9987, 0.0558], ["Ga", 0.1668, 0.1679, 0.0566], ["Ga", 0.3342, 0.5015, 0.0555], ["Ga", 0.4997, 0.8335, 0.0547], ["Ga", 0.5004, 0.3337, 0.0563], ["Ga", 0.6665, 0.6667, 0.0556], ["Ga", 0.8329, 0.9997, 0.0565], ["Ga", 0.6648, 0.1654, 0.0559], ["Ga", 0.8334, 0.5, 0.0559], ["Ga", 0.9994, 0.833, 0.056], ["Ga", 0.9999, 0.3336, 0.056], ["N", 0.0, 0.5, 0.0698], ["N", 0.1667, 0.8333, 0.0698], ["N", 0.0, 0.0, 0.0698], ["N", 0.1667, 0.3333, 0.0698], ["N", 0.3333, 0.6667, 0.0698], ["N", 0.3333, 0.1667, 0.0698], ["N", 0.5, 0.5, 0.0698], ["N", 0.6667, 0.8333, 0.0698], ["N", 0.5, 0.0, 0.0698], ["N", 0.6667, 0.3333, 0.0698], ["N", 0.8333, 0.6667, 0.0698], ["N", 0.8333, 0.1667, 0.0698], ["Ga", 0.0, 0.5, 0.112], ["Ga", 0.1667, 0.8333, 0.112], ["Ga", 0.0, 0.0, 0.112], ["Ga", 0.1667, 0.3333, 0.112], ["Ga", 0.3333, 0.6667, 0.112], ["Ga", 0.3333, 0.1667, 0.112], ["Ga", 0.5, 0.5, 0.112], ["Ga", 0.6667, 0.8333, 0.112], ["Ga", 0.5, 0.0, 0.112], ["Ga", 0.6667, 0.3333, 0.112], ["Ga", 0.8333, 0.6667, 0.112], ["Ga", 0.8333, 0.1667, 0.112], ["N", 0.1667, 0.6667, 0.1258], ["N", 0.3333, 1.0, 0.1258], ["N", 0.1667, 0.1667, 0.1258], ["N", 0.3333, 0.5, 0.1258], ["N", 0.5, 0.8333, 0.1258], ["N", 0.5, 0.3333, 0.1258], ["N", 0.6667, 0.6667, 0.1258], ["N", 0.8333, 1.0, 0.1258], ["N", 0.6667, 0.1667, 0.1258], ["N", 0.8333, 0.5, 0.1258], ["N", 0.0, 0.8333, 0.1258], ["N", 1.0, 0.3333, 0.1258], ["Ga", 0.1667, 0.6667, 0.168], ["Ga", 0.3333, 1.0, 0.168], ["Ga", 0.1667, 0.1667, 0.168], ["Ga", 0.3333, 0.5, 0.168], ["Ga", 0.5, 0.8333, 0.168], ["Ga", 0.5, 0.3333, 0.168], ["Ga", 0.6667, 0.6667, 0.168], ["Ga", 0.8333, 1.0, 0.168], ["Ga", 0.6667, 0.1667, 0.168], ["Ga", 0.8333, 0.5, 0.168], ["Ga", 0.0, 0.8333, 0.168], ["Ga", 1.0, 0.3333, 0.168], ["N", 0.0, 0.5, 0.1818], ["N", 0.1667, 0.8333, 0.1818], ["N", 0.0, 0.0, 0.1818], ["N", 0.1667, 0.3333, 0.1818], ["N", 0.3333, 0.6667, 0.1818], ["N", 0.3333, 0.1667, 0.1818], ["N", 0.5, 0.5, 0.1818], ["N", 0.6667, 0.8333, 0.1818], ["N", 0.5, 0.0, 0.1818], ["N", 0.6667, 0.3333, 0.1818], ["N", 0.8333, 0.6667, 0.1818], ["N", 0.8333, 0.1667, 0.1818], ["Ga", 0.0, 0.5, 0.224], ["Ga", 0.1667, 0.8333, 0.224], ["Ga", 0.0, 0.0, 0.224], ["Ga", 0.1667, 0.3333, 0.224], ["Ga", 0.3333, 0.6667, 0.224], ["Ga", 0.3333, 0.1667, 0.224], ["Ga", 0.5, 0.5, 0.224], ["Ga", 0.6667, 0.8333, 0.224], ["Ga", 0.5, 0.0, 0.224], ["Ga", 0.6667, 0.3333, 0.224], ["Ga", 0.8333, 0.6667, 0.224], ["Ga", 0.8333, 0.1667, 0.224], ["N", 0.1667, 0.6667, 0.2378], ["N", 0.3333, 1.0, 0.2378], ["N", 0.1667, 0.1667, 0.2378], ["N", 0.3333, 0.5, 0.2378], ["N", 0.5, 0.8333, 0.2378], ["N", 0.5, 0.3333, 0.2378], ["N", 0.6667, 0.6667, 0.2378], ["N", 0.8333, 1.0, 0.2378], ["N", 0.6667, 0.1667, 0.2378], ["N", 0.8333, 0.5, 0.2378], ["N", 0.0, 0.8333, 0.2378], ["N", 1.0, 0.3333, 0.2378], ["H", 0.3333, 1.0, 0.2598], ["H", 0.1667, 0.1667, 0.2598], ["H", 0.3333, 0.5, 0.2598], ["H", 0.5, 0.8333, 0.2598], ["H", 0.6667, 0.6667, 0.2598], ["H", 0.6667, 0.1667, 0.2598], ["H", 0.8333, 0.5, 0.2598], ["H", 0.0, 0.8333, 0.2598], ["H", 1.0, 0.3333, 0.2598], ["O", 0.9122, 0.699, 0.7764], ["O", 0.538, 0.0881, 0.808], ["O", 0.5876, 0.946, 0.8534], ["O", 0.1051, 0.418, 0.8391], ["O", 0.5207, 0.718, 0.6921], ["O", 0.0175, 0.5326, 0.6435], ["O", 0.8271, 0.4574, 0.9135], ["O", 0.696, 0.1981, 0.9091], ["O", 0.7854, 0.3954, 0.8081], ["Ti", 0.5518, 0.2479, 0.8299], ["Ti", 0.258, 0.2441, 0.8349], ["O", 0.8644, 0.017, 0.7034], ["O", 0.266, 0.7816, 0.9007], ["O", 0.2377, 0.9858, 0.9219], ["O", 0.0358, 0.8793, 0.8611], ["Nb", 0.8362, 0.0154, 0.9386], ["O", 0.5243, 0.2995, 0.7227], ["Ti", 0.7135, 0.1031, 0.8744], ["Ti", 0.0652, 0.4671, 0.7163], ["O", 0.8459, 0.6512, 0.6441], ["O", 0.2209, 0.1686, 0.7425], ["O", 0.7309, 0.9971, 0.9071], ["Nb", 0.5056, 0.548, 0.81], ["Ti", 0.6908, 0.3015, 0.7308], ["Ti", 0.6866, 0.8681, 0.7165], ["O", 0.3499, 0.5408, 0.7912], ["O", 0.3174, 0.0577, 0.6987], ["O", 0.1661, 0.1929, 0.6928], ["O", 0.6394, 0.1528, 0.7515], ["Ti", 0.2652, 0.5251, 0.8593], ["O", 0.6556, 0.411, 0.8533], ["Ti", 0.3966, 0.5429, 0.6764], ["O", 0.575, 0.8717, 0.8025], ["O", 0.9528, 0.9753, 0.7542], ["Ti", 0.9922, 0.0068, 0.8719], ["O", 0.0205, 0.0411, 0.643], ["O", 0.0195, 0.2283, 0.7564], ["O", 0.8381, 0.9006, 0.8022], ["Ti", 0.693, 0.8753, 0.831], ["O", 0.6679, 0.924, 0.7501], ["O", 0.8969, 0.4139, 0.7442], ["O", 0.6195, 0.6924, 0.8385], ["Ti", 0.1844, 0.6644, 0.6683], ["O", 0.3267, 0.1263, 0.6428], ["O", 0.7168, 0.8652, 0.9605], ["Ti", 0.6443, 0.0437, 0.7824], ["O", 0.3184, 0.7033, 0.9589], ["O", 0.5797, 0.1667, 0.8638], ["O", 0.7045, 0.4667, 0.7535], ["Ti", 0.1657, 0.0822, 0.9353], ["O", 0.4526, 0.9855, 0.9578], ["Nb", 0.2952, 0.8398, 0.9387], ["O", 0.0155, 0.0431, 0.963], ["O", 0.5062, 0.4738, 0.961], ["Ti", 0.8455, 0.5128, 0.663], ["O", 0.8312, 0.6608, 0.9599], ["Ti", 0.6214, 0.5144, 0.7214], ["O", 0.6407, 0.6511, 0.782], ["Ti", 0.4061, 0.8724, 0.8285], ["O", 0.3238, 0.8206, 0.6852], ["O", 0.2774, 0.8827, 0.848], ["O", 0.2176, 0.5265, 0.6891], ["O", 0.8395, 0.0104, 0.8559], ["Ti", 0.506, 0.8522, 0.6654], ["O", 0.8424, 0.2851, 0.8593], ["Ti", 0.8135, 0.7882, 0.7692], ["O", 0.4776, 0.5161, 0.646], ["O", 0.5284, 0.337, 0.908], ["O", 0.231, 0.252, 0.9187], ["O", 0.1759, 0.823, 0.645], ["Ti", 0.0419, 0.1339, 0.7281], ["O", 0.2436, 0.5076, 0.898], ["Ti", 0.2309, 0.6108, 0.7834], ["O", 0.7195, 0.7194, 0.7296], ["O", 0.6279, 0.9834, 0.6933], ["O", 0.3422, 0.6747, 0.6448], ["O", 0.3537, 0.6926, 0.8429], ["O", 0.4992, 0.3806, 0.8059], ["O", 0.8167, 0.1293, 0.7974], ["O", 0.1221, 0.7795, 0.961], ["Ti", 0.3316, 0.2176, 0.7124], ["O", 0.6357, 0.8583, 0.642], ["Nb", 0.8727, 0.5094, 0.7767], ["O", 0.3272, 0.1768, 0.9629], ["Ti", 0.668, 0.3404, 0.8872], ["O", 0.006, 0.7306, 0.9073], ["O", 0.1815, 0.5665, 0.7457], ["Ti", 0.8014, 0.1475, 0.6861], ["O", 0.9786, 0.003, 0.9117], ["Ti", 0.9627, 0.096, 0.7867], ["O", 0.6502, 0.3129, 0.9609], ["O", 0.3607, 0.4379, 0.845], ["Ti", 0.1623, 0.3683, 0.9249], ["Ti", 0.0579, 0.1924, 0.6625], ["O", 0.0436, 0.5388, 0.7968], ["O", 0.1793, 0.3396, 0.6427], ["Ti", 0.9401, 0.6248, 0.9384], ["Ti", 0.1193, 0.7762, 0.8742], ["O", 0.0219, 0.5795, 0.6953], ["O", 0.3113, 0.7892, 0.7923], ["O", 0.1793, 0.3912, 0.9627], ["O", 0.4312, 0.4448, 0.7049], ["O", 0.3675, 0.1692, 0.8384], ["O", 0.9586, 0.4776, 0.9597], ["O", 0.7347, 0.5171, 0.6959], ["O", 0.9688, 0.2772, 0.9193], ["O", 0.8661, 0.1725, 0.6488], ["O", 0.1417, 0.176, 0.8648], ["Ti", 0.8336, 0.3124, 0.9349], ["Ti", 0.3204, 0.9872, 0.6636], ["O", 0.4802, 0.9914, 0.6446], ["O", 0.0227, 0.6013, 0.8569], ["O", 0.99, 0.273, 0.7012], ["O", 0.7211, 0.3657, 0.6432], ["Ti", 0.9526, 0.4389, 0.8371], ["Ti", 0.4977, 0.3226, 0.9462], ["O", 0.8113, 0.153, 0.9618], ["O", 0.7507, 0.2736, 0.6956], ["O", 0.1223, 0.1699, 0.8067]]}, "structure_after_r2scan": {"lattice_angstrom": [[9.567, 5.524, 0.0], [-9.567, 5.524, 0.0], [0.0, 0.0, 46.379]], "sites_fractional": [["Ga", 0.0046, 0.5037, 0.6041], ["Ga", 0.1686, 0.8324, 0.6049], ["Ga", 0.0062, 0.0047, 0.6046], ["Ga", 0.1733, 0.3367, 0.603], ["Ga", 0.3384, 0.6685, 0.604], ["Ga", 0.336, 0.1657, 0.6046], ["Ga", 0.5016, 0.5028, 0.6067], ["Ga", 0.6688, 0.8364, 0.604], ["Ga", 0.5015, 0.0008, 0.6039], ["Ga", 0.6749, 0.3386, 0.6054], ["Ga", 0.8375, 0.6678, 0.6051], ["Ga", 0.8388, 0.1677, 0.6073], ["N", 0.172, 0.6687, 0.5906], ["N", 0.3349, 0.9987, 0.5902], ["N", 0.1729, 0.1698, 0.5901], ["N", 0.3385, 0.5033, 0.5905], ["N", 0.5017, 0.8353, 0.59], ["N", 0.5049, 0.3365, 0.5928], ["N", 0.6697, 0.6683, 0.5922], ["N", 0.8375, 0.0032, 0.5915], ["N", 0.6722, 0.1681, 0.5927], ["N", 0.8387, 0.5035, 0.5899], ["N", 0.0036, 0.8362, 0.5918], ["N", 0.0019, 0.3338, 0.5918], ["Ga", 0.1675, 0.6672, 0.5489], ["Ga", 0.3333, 0.9995, 0.5488], ["Ga", 0.1676, 0.1668, 0.5486], ["Ga", 0.3344, 0.5007, 0.5487], ["Ga", 0.4998, 0.8335, 0.5485], ["Ga", 0.5007, 0.3341, 0.5498], ["Ga", 0.6669, 0.6665, 0.5496], ["Ga", 0.834, 0.001, 0.5493], ["Ga", 0.668, 0.167, 0.5497], ["Ga", 0.834, 0.5006, 0.5487], ["Ga", 0.0005, 0.8337, 0.5493], ["Ga", 0.9995, 0.3331, 0.5494], ["N", 0.0, 0.5, 0.5352], ["N", 0.1667, 0.8333, 0.5352], ["N", 0.0, 0.0, 0.5352], ["N", 0.1667, 0.3333, 0.5352], ["N", 0.3333, 0.6667, 0.5352], ["N", 0.3333, 0.1667, 0.5352], ["N", 0.5, 0.5, 0.5352], ["N", 0.6667, 0.8333, 0.5352], ["N", 0.5, 0.0, 0.5352], ["N", 0.6667, 0.3333, 0.5352], ["N", 0.8333, 0.6667, 0.5352], ["N", 0.8333, 0.1667, 0.5352], ["Ga", 0.0, 0.5, 0.493], ["Ga", 0.1667, 0.8333, 0.493], ["Ga", 0.0, 0.0, 0.493], ["Ga", 0.1667, 0.3333, 0.493], ["Ga", 0.3333, 0.6667, 0.493], ["Ga", 0.3333, 0.1667, 0.493], ["Ga", 0.5, 0.5, 0.493], ["Ga", 0.6667, 0.8333, 0.493], ["Ga", 0.5, 0.0, 0.493], ["Ga", 0.6667, 0.3333, 0.493], ["Ga", 0.8333, 0.6667, 0.493], ["Ga", 0.8333, 0.1667, 0.493], ["N", 0.1667, 0.6667, 0.4792], ["N", 0.3333, 1.0, 0.4792], ["N", 0.1667, 0.1667, 0.4792], ["N", 0.3333, 0.5, 0.4792], ["N", 0.5, 0.8333, 0.4792], ["N", 0.5, 0.3333, 0.4792], ["N", 0.6667, 0.6667, 0.4792], ["N", 0.8333, 1.0, 0.4792], ["N", 0.6667, 0.1667, 0.4792], ["N", 0.8333, 0.5, 0.4792], ["N", 0.0, 0.8333, 0.4792], ["N", 1.0, 0.3333, 0.4792], ["Ga", 0.1667, 0.6667, 0.437], ["Ga", 0.3333, 1.0, 0.437], ["Ga", 0.1667, 0.1667, 0.437], ["Ga", 0.3333, 0.5, 0.437], ["Ga", 0.5, 0.8333, 0.437], ["Ga", 0.5, 0.3333, 0.437], ["Ga", 0.6667, 0.6667, 0.437], ["Ga", 0.8333, 1.0, 0.437], ["Ga", 0.6667, 0.1667, 0.437], ["Ga", 0.8333, 0.5, 0.437], ["Ga", 0.0, 0.8333, 0.437], ["Ga", 1.0, 0.3333, 0.437], ["N", 0.0, 0.5, 0.4232], ["N", 0.1667, 0.8333, 0.4232], ["N", 0.0, 0.0, 0.4232], ["N", 0.1667, 0.3333, 0.4232], ["N", 0.3333, 0.6667, 0.4232], ["N", 0.3333, 0.1667, 0.4232], ["N", 0.5, 0.5, 0.4232], ["N", 0.6667, 0.8333, 0.4232], ["N", 0.5, 0.0, 0.4232], ["N", 0.6667, 0.3333, 0.4232], ["N", 0.8333, 0.6667, 0.4232], ["N", 0.8333, 0.1667, 0.4232], ["Ga", 0.0, 0.5, 0.381], ["Ga", 0.1667, 0.8333, 0.381], ["Ga", 0.0, 0.0, 0.381], ["Ga", 0.1667, 0.3333, 0.381], ["Ga", 0.3333, 0.6667, 0.381], ["Ga", 0.3333, 0.1667, 0.381], ["Ga", 0.5, 0.5, 0.381], ["Ga", 0.6667, 0.8333, 0.381], ["Ga", 0.5, 0.0, 0.381], ["Ga", 0.6667, 0.3333, 0.381], ["Ga", 0.8333, 0.6667, 0.381], ["Ga", 0.8333, 0.1667, 0.381], ["N", 0.1667, 0.6667, 0.3672], ["N", 0.3333, 1.0, 0.3672], ["N", 0.1667, 0.1667, 0.3672], ["N", 0.3333, 0.5, 0.3672], ["N", 0.5, 0.8333, 0.3672], ["N", 0.5, 0.3333, 0.3672], ["N", 0.6667, 0.6667, 0.3672], ["N", 0.8333, 1.0, 0.3672], ["N", 0.6667, 0.1667, 0.3672], ["N", 0.8333, 0.5, 0.3672], ["N", 0.0, 0.8333, 0.3672], ["N", 1.0, 0.3333, 0.3672], ["H", 0.3333, 1.0, 0.3452], ["H", 0.1667, 0.1667, 0.3452], ["H", 0.3333, 0.5, 0.3452], ["H", 0.5, 0.8333, 0.3452], ["H", 0.6667, 0.6667, 0.3452], ["H", 0.6667, 0.1667, 0.3452], ["H", 0.8333, 0.5, 0.3452], ["H", 0.0, 0.8333, 0.3452], ["H", 1.0, 0.3333, 0.3452], ["Ga", 0.9938, 0.4959, 0.0009], ["Ga", 0.1557, 0.8252, 0.0012], ["Ga", 0.9984, 0.0036, 0.0025], ["Ga", 0.166, 0.3377, 0.9995], ["Ga", 0.3262, 0.6657, 0.9967], ["Ga", 0.3269, 0.1641, 0.0026], ["Ga", 0.4964, 0.4985, 0.0001], ["Ga", 0.6643, 0.8323, 0.0], ["Ga", 0.4889, 0.9959, 0.997], ["Ga", 0.6628, 0.331, 0.0011], ["Ga", 0.8286, 0.6661, 0.9991], ["Ga", 0.8277, 0.1634, 0.0009], ["N", 0.1612, 0.6607, 0.0142], ["N", 0.3247, 0.9947, 0.0138], ["N", 0.1645, 0.1718, 0.0149], ["N", 0.333, 0.5048, 0.0131], ["N", 0.4959, 0.8323, 0.0117], ["N", 0.4961, 0.3312, 0.0148], ["N", 0.6633, 0.666, 0.0133], ["N", 0.8287, 0.9989, 0.0146], ["N", 0.6585, 0.1603, 0.013], ["N", 0.8285, 0.4994, 0.0142], ["N", 0.9934, 0.8333, 0.0143], ["N", 0.9949, 0.33, 0.0137], ["Ga", 0.1667, 0.6655, 0.0559], ["Ga", 0.3328, 0.9991, 0.0559], ["Ga", 0.1667, 0.1682, 0.0565], ["Ga", 0.3336, 0.5015, 0.0553], ["Ga", 0.4989, 0.8331, 0.0547], ["Ga", 0.4999, 0.3336, 0.0564], ["Ga", 0.6665, 0.6666, 0.0556], ["Ga", 0.8324, 0.9998, 0.0564], ["Ga", 0.6649, 0.1651, 0.0555], ["Ga", 0.8329, 0.5003, 0.056], ["Ga", 0.999, 0.8329, 0.0561], ["Ga", 0.9997, 0.333, 0.0559], ["N", 0.0, 0.5, 0.0698], ["N", 0.1667, 0.8333, 0.0698], ["N", 0.0, 0.0, 0.0698], ["N", 0.1667, 0.3333, 0.0698], ["N", 0.3333, 0.6667, 0.0698], ["N", 0.3333, 0.1667, 0.0698], ["N", 0.5, 0.5, 0.0698], ["N", 0.6667, 0.8333, 0.0698], ["N", 0.5, 0.0, 0.0698], ["N", 0.6667, 0.3333, 0.0698], ["N", 0.8333, 0.6667, 0.0698], ["N", 0.8333, 0.1667, 0.0698], ["Ga", 0.0, 0.5, 0.112], ["Ga", 0.1667, 0.8333, 0.112], ["Ga", 0.0, 0.0, 0.112], ["Ga", 0.1667, 0.3333, 0.112], ["Ga", 0.3333, 0.6667, 0.112], ["Ga", 0.3333, 0.1667, 0.112], ["Ga", 0.5, 0.5, 0.112], ["Ga", 0.6667, 0.8333, 0.112], ["Ga", 0.5, 0.0, 0.112], ["Ga", 0.6667, 0.3333, 0.112], ["Ga", 0.8333, 0.6667, 0.112], ["Ga", 0.8333, 0.1667, 0.112], ["N", 0.1667, 0.6667, 0.1258], ["N", 0.3333, 1.0, 0.1258], ["N", 0.1667, 0.1667, 0.1258], ["N", 0.3333, 0.5, 0.1258], ["N", 0.5, 0.8333, 0.1258], ["N", 0.5, 0.3333, 0.1258], ["N", 0.6667, 0.6667, 0.1258], ["N", 0.8333, 1.0, 0.1258], ["N", 0.6667, 0.1667, 0.1258], ["N", 0.8333, 0.5, 0.1258], ["N", 0.0, 0.8333, 0.1258], ["N", 1.0, 0.3333, 0.1258], ["Ga", 0.1667, 0.6667, 0.168], ["Ga", 0.3333, 1.0, 0.168], ["Ga", 0.1667, 0.1667, 0.168], ["Ga", 0.3333, 0.5, 0.168], ["Ga", 0.5, 0.8333, 0.168], ["Ga", 0.5, 0.3333, 0.168], ["Ga", 0.6667, 0.6667, 0.168], ["Ga", 0.8333, 1.0, 0.168], ["Ga", 0.6667, 0.1667, 0.168], ["Ga", 0.8333, 0.5, 0.168], ["Ga", 0.0, 0.8333, 0.168], ["Ga", 1.0, 0.3333, 0.168], ["N", 0.0, 0.5, 0.1818], ["N", 0.1667, 0.8333, 0.1818], ["N", 0.0, 0.0, 0.1818], ["N", 0.1667, 0.3333, 0.1818], ["N", 0.3333, 0.6667, 0.1818], ["N", 0.3333, 0.1667, 0.1818], ["N", 0.5, 0.5, 0.1818], ["N", 0.6667, 0.8333, 0.1818], ["N", 0.5, 0.0, 0.1818], ["N", 0.6667, 0.3333, 0.1818], ["N", 0.8333, 0.6667, 0.1818], ["N", 0.8333, 0.1667, 0.1818], ["Ga", 0.0, 0.5, 0.224], ["Ga", 0.1667, 0.8333, 0.224], ["Ga", 0.0, 0.0, 0.224], ["Ga", 0.1667, 0.3333, 0.224], ["Ga", 0.3333, 0.6667, 0.224], ["Ga", 0.3333, 0.1667, 0.224], ["Ga", 0.5, 0.5, 0.224], ["Ga", 0.6667, 0.8333, 0.224], ["Ga", 0.5, 0.0, 0.224], ["Ga", 0.6667, 0.3333, 0.224], ["Ga", 0.8333, 0.6667, 0.224], ["Ga", 0.8333, 0.1667, 0.224], ["N", 0.1667, 0.6667, 0.2378], ["N", 0.3333, 1.0, 0.2378], ["N", 0.1667, 0.1667, 0.2378], ["N", 0.3333, 0.5, 0.2378], ["N", 0.5, 0.8333, 0.2378], ["N", 0.5, 0.3333, 0.2378], ["N", 0.6667, 0.6667, 0.2378], ["N", 0.8333, 1.0, 0.2378], ["N", 0.6667, 0.1667, 0.2378], ["N", 0.8333, 0.5, 0.2378], ["N", 0.0, 0.8333, 0.2378], ["N", 1.0, 0.3333, 0.2378], ["H", 0.3333, 1.0, 0.2598], ["H", 0.1667, 0.1667, 0.2598], ["H", 0.3333, 0.5, 0.2598], ["H", 0.5, 0.8333, 0.2598], ["H", 0.6667, 0.6667, 0.2598], ["H", 0.6667, 0.1667, 0.2598], ["H", 0.8333, 0.5, 0.2598], ["H", 0.0, 0.8333, 0.2598], ["H", 1.0, 0.3333, 0.2598], ["O", 0.9316, 0.6938, 0.7777], ["O", 0.5386, 0.0707, 0.8094], ["O", 0.5951, 0.9277, 0.8524], ["O", 0.0939, 0.3579, 0.836], ["O", 0.5269, 0.7156, 0.6923], ["O", 0.0228, 0.5325, 0.6435], ["O", 0.821, 0.4585, 0.914], ["O", 0.6933, 0.1987, 0.9102], ["O", 0.8089, 0.3925, 0.8086], ["Ti", 0.5396, 0.2285, 0.8302], ["Ti", 0.2355, 0.2183, 0.8361], ["O", 0.8702, 0.0122, 0.7035], ["O", 0.3237, 0.8131, 0.8985], ["O", 0.2305, 0.9801, 0.9211], ["O", 0.0421, 0.8215, 0.8666], ["Nb", 0.8324, 0.0007, 0.9388], ["O", 0.5343, 0.3011, 0.7254], ["Ti", 0.6912, 0.0914, 0.8747], ["Ti", 0.0742, 0.4634, 0.7161], ["O", 0.8516, 0.6516, 0.6442], ["O", 0.229, 0.1606, 0.7426], ["O", 0.7435, 0.005, 0.9061], ["Nb", 0.5036, 0.5215, 0.8079], ["Ti", 0.702, 0.2997, 0.7321], ["Ti", 0.6937, 0.8655, 0.7165], ["O", 0.359, 0.5182, 0.7856], ["O", 0.3354, 0.0619, 0.6988], ["O", 0.1744, 0.1882, 0.6931], ["O", 0.6498, 0.1547, 0.7542], ["Ti", 0.2466, 0.5056, 0.8547], ["O", 0.6529, 0.3904, 0.8532], ["Ti", 0.404, 0.5403, 0.6768], ["O", 0.5824, 0.8594, 0.8014], ["O", 0.958, 0.9579, 0.7532], ["Ti", 0.9923, 0.9502, 0.8746], ["O", 0.0237, 0.0407, 0.6433], ["O", 0.0204, 0.21, 0.7562], ["O", 0.8337, 0.8803, 0.8002], ["Ti", 0.6911, 0.8453, 0.8314], ["O", 0.6753, 0.9259, 0.7496], ["O", 0.9118, 0.4062, 0.7443], ["O", 0.6059, 0.6608, 0.8375], ["Ti", 0.1896, 0.6637, 0.6684], ["O", 0.3313, 0.1259, 0.6429], ["O", 0.7038, 0.8559, 0.9601], ["Ti", 0.6527, 0.034, 0.7825], ["O", 0.3065, 0.6912, 0.9577], ["O", 0.5615, 0.1489, 0.8666], ["O", 0.7296, 0.4688, 0.7532], ["Ti", 0.16, 0.075, 0.9354], ["O", 0.4378, 0.9739, 0.9583], ["Nb", 0.2875, 0.8301, 0.9372], ["O", 0.0098, 0.0403, 0.9633], ["O", 0.5023, 0.4742, 0.961], ["Ti", 0.8521, 0.5135, 0.6628], ["O", 0.8368, 0.6643, 0.9594], ["Ti", 0.6306, 0.5107, 0.722], ["O", 0.6479, 0.6296, 0.7819], ["Ti", 0.4169, 0.8602, 0.8236], ["O", 0.3299, 0.8192, 0.6852], ["O", 0.2871, 0.8614, 0.8451], ["O", 0.2258, 0.5246, 0.6888], ["O", 0.8412, 0.9286, 0.8565], ["Ti", 0.511, 0.8493, 0.6653], ["O", 0.832, 0.2479, 0.8573], ["Ti", 0.8217, 0.7697, 0.7688], ["O", 0.4829, 0.5141, 0.646], ["O", 0.5165, 0.3336, 0.9082], ["O", 0.211, 0.2388, 0.9169], ["O", 0.1817, 0.823, 0.6451], ["Ti", 0.0494, 0.1203, 0.7281], ["O", 0.259, 0.503, 0.8935], ["Ti", 0.2518, 0.6068, 0.783], ["O", 0.7259, 0.7156, 0.7302], ["O", 0.6353, 0.9801, 0.6931], ["O", 0.348, 0.675, 0.6447], ["O", 0.3404, 0.6587, 0.8321], ["O", 0.5135, 0.3613, 0.8046], ["O", 0.8235, 0.1178, 0.7979], ["O", 0.1182, 0.783, 0.9626], ["Ti", 0.3426, 0.2173, 0.7129], ["O", 0.6404, 0.856, 0.642], ["Nb", 0.8959, 0.506, 0.7772], ["O", 0.322, 0.176, 0.9626], ["Ti", 0.6561, 0.3321, 0.8891], ["O", 0.0772, 0.696, 0.9119], ["O", 0.1914, 0.5603, 0.7457], ["Ti", 0.8084, 0.1455, 0.6863], ["O", 0.9676, 0.969, 0.9137], ["Ti", 0.96, 0.0739, 0.7857], ["O", 0.6428, 0.3108, 0.9615], ["O", 0.3472, 0.4144, 0.8417], ["Ti", 0.1696, 0.3745, 0.9232], ["Ti", 0.0653, 0.1928, 0.663], ["O", 0.0645, 0.5281, 0.7971], ["O", 0.183, 0.3391, 0.6428], ["Ti", 0.9457, 0.6165, 0.9402], ["Ti", 0.1588, 0.7511, 0.8743], ["O", 0.0313, 0.5786, 0.6957], ["O", 0.3293, 0.7907, 0.7873], ["O", 0.179, 0.3847, 0.9613], ["O", 0.4421, 0.4432, 0.7052], ["O", 0.3575, 0.1549, 0.8374], ["O", 0.9535, 0.474, 0.961], ["O", 0.7415, 0.5165, 0.6958], ["O", 0.981, 0.3052, 0.9163], ["O", 0.8698, 0.1711, 0.6488], ["O", 0.126, 0.1264, 0.8654], ["Ti", 0.8394, 0.3125, 0.9339], ["Ti", 0.3281, 0.9877, 0.6634], ["O", 0.4852, 0.9897, 0.6445], ["O", 0.0723, 0.5614, 0.8579], ["O", 0.9989, 0.2701, 0.7004], ["O", 0.7263, 0.3655, 0.6435], ["Ti", 0.9595, 0.4045, 0.8359], ["Ti", 0.4938, 0.322, 0.9469], ["O", 0.8226, 0.154, 0.9599], ["O", 0.757, 0.2701, 0.6966], ["O", 0.1172, 0.1377, 0.8058]]}, "definitions": "The barrier for holes is the channel's valence edge less the insulator's, and that for electrons is the insulator's conduction edge less the channel's. By our own rule, the glass's valence edge passes over one filled level for every 20 anions, which in oxides usually puts it 0.2 to 0.7 eV under the highest, and with nitrogen can put it further. Its conduction edge passes over up to as many empty levels that are spread over fewer than ten atoms.", "run_times": ["r²SCAN and HSE06 on the channel's crystal (4 atoms): 11 s on 16 vCPUs (Intel Xeon).", "melt, quench and vibrations of the glass with PET-MAD, 6 runs (107 atoms): 1,034 to 2,140 s each on 4 vCPUs (AMD EPYC, Intel Xeon).", "r²SCAN relaxation of the glass in the DFT code, 6 runs (107 atoms): 153 to 2,472 s each on 16 vCPUs (AMD EPYC, Intel Xeon).", "levels of the glass in the DFT code, once with HSE06 and twice with dielectric-dependent PBE0, 6 runs (107 atoms): 268 to 558 s each on 16 vCPUs (AMD EPYC, Intel Xeon).", "melt and quench of the insulator on the channel with PET-MAD, 10 runs (287 atoms): 1,084 to 1,875 s each on 16 vCPUs (AMD EPYC).", "r²SCAN relaxation of the stack in the DFT code, 10 runs (377 atoms): 315 to 702 s each on 16 vCPUs (AMD EPYC, Intel Xeon)."]}